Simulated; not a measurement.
{"formula": "Y2Pt4Ge3Sb", "space_group": "P-4m2", "property": "plasma frequency and Fermi velocity", "method": {"name": "r²SCAN", "program": "The DFT code and BoltzTraP2 26.3.1", "known_error": "In our tests on 28 metals, its plasma frequencies missed the measured ones by 13% in the median and were mostly too high, most of all in the magnets Fe and FeSn, at 1.7 and 2.6 times the measured."}, "notes": ["BoltzTraP2 interpolated the bands from 693 irreducible k-points. The sums over the Fermi surface are at 300 K, without spin–orbit coupling. The plasma frequency is Drude's, unscreened. All electrons are taken to have one mean free path λ, which isn't calculated. Correlations that make electrons heavier are left out."], "values": {"plasma_frequency_eV": 3.95, "rms_fermi_velocity_1e5_m_per_s": 4.64, "resistivity_times_mean_free_path_1e-16_ohm_m2": 15.7, "lowest_plasma_frequency_eV": 3.43, "highest_plasma_frequency_eV": 4.19, "resistivity_times_mean_free_path_along_best_axis_1e-16_ohm_m2": 13.5, "resistivity_times_mean_free_path_along_worst_axis_1e-16_ohm_m2": 23.7}, "structure": {"cell": {"a": 4.181, "c": 11.008}, "sites": [["Y", "2g", 0, 0.5, 0.2273], ["Pt", "1a", 0, 0, 0], ["Pt", "1b", 0.5, 0.5, 0], ["Pt", "2g", 0, 0.5, 0.6504], ["Ge", "1c", 0.5, 0.5, 0.5], ["Ge", "2g", 0, 0.5, 0.8685], ["Sb", "1d", 0, 0, 0.5]], "relaxed_in": "r²SCAN", "starting_structure": "a calculated one from the Alexandria database"}, "ground_state": {"method": "r²SCAN", "program": "dft", "energy_above_hull_meV_per_atom": 101, "magnetic_order": "none"}, "notes_on_the_results": {"notes": ["The plasma frequency is 4.19 eV in the ab plane and 3.43 along c, with a root mean square of 3.95. On their own k-mesh, these sums have 0.53 states per eV and atom at the Fermi level.", "The resistivity times λ is 13.5 × 10⁻¹⁶ Ω m² in the ab plane and 23.7 along c, with a harmonic mean of 15.7."]}, "run_times": {"this_property": ["r²SCAN single point with band energies (10 atoms, 256 k-points, bands at 50 k-points): 20 s on 4 vCPUs (AMD EPYC).", "r²SCAN single point with band energies, 6 runs (10 atoms, 256 k-points): from 10 s (bands at 115 k-points) to 26 s (bands at 693 k-points) on 16 vCPUs, summing to 2.1 min.", "BoltzTraP2, band interpolation and Boltzmann transport, 4 runs (10 atoms, 6 bands): from 5 s (50 irreducible k-points) to 9 s (693 irreducible k-points) on 4 vCPUs (AMD EPYC), summing to 26 s.", "Together these used 36 vCPU-minutes."]}}